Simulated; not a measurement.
{"formula": "Ti6PtAs2", "space_group": "P-62m", "property": "relaxed structure and formation energy", "method": {"name": "r²SCAN", "program": "dft", "known_error": "On compounds other than oxides and halides in our tests, it missed measured formation enthalpies by 0.06 eV per atom and volumes by 1.6% on average. Its competing phases and elements may have used any of our builds. Put on one zero, their energies agreed within 0.13 meV per atom in nine of ten, but about one magnetic run in fifty ended in another state."}, "notes": ["A learned potential took the relaxation's first steps, and DFT finished it. No distortion of lower symmetry was looked for, except any that an order of spins or orbitals brings, so the crystal may be unstable against one.", "The values with spin–orbit coupling rest on a further run, with no atom moved. All the others leave it out.", "The hull is built from a list of measured and predicted phases of these elements, in the same method. Most of those were relaxed by a learned potential and then loosely by DFT, which in a few left the potential's cell as it was.", "In our tests the cohesive energies of 22 transition metals missed by 0.4 eV per atom on average, and a compound carries its elements' errors in proportion.", "The states at the Fermi level are averaged over about 0.1 eV.", "A label such as Ti1 counts that element's sites, in the structure's order.", "The formation energy is relative to ω-Ti (lower in r²SCAN than its usual form), fcc Pt and black As (not its usual form).", "Our list of phases has no other structure of this formula, so none was compared."], "values": {"formation_energy_eV_per_atom": -0.854, "energy_above_hull_meV_per_atom": 41, "cohesive_energy_eV_per_atom": 5.25, "band_gap_eV": 0.0, "states_at_fermi_level_per_eV_per_atom": 0.73, "unenhanced_sommerfeld_coefficient_mJ_per_K2_per_mol_of_atoms": 1.72, "density_g_per_cm3": 7.16, "volume_Å3_per_atom": 16.28, "magnetic_order": "none", "formation_energy_with_spin_orbit_eV_per_atom": -0.858, "band_gap_with_spin_orbit_eV": 0.0, "states_at_fermi_level_with_spin_orbit_per_eV_per_atom": 0.72, "dimensions_of_bonding": 3, "is_polar": false, "nearest_neighbours_Å": {"Ti–Pt": 2.52, "Ti–As": 2.62}, "neighbours": {"Ti1": "4 As at 2.72 Å, 8 Ti (2 at 2.84, 4 at 3.07 and 2 at 3.42 Å) and 1 Pt at 2.91 Å", "Ti2": "2 Pt at 2.52 Å, 2 As at 2.62 Å and 10 Ti at 2.84 to 3.42 Å", "Pt": "9 Ti (6 at 2.52 and 3 at 2.91 Å)", "As": "9 Ti (3 at 2.62 and 6 at 2.72 Å)"}, "shortest_distances_of_other_pairs_Å": {"Pt–Pt": 3.42}, "lowest_mixture_of_other_formulas": [{"formula": "Ti2As", "space_group": "Pnma", "share_of_atoms": 0.667, "formation_energy_eV_per_atom": -0.938, "structure_is_from": "OQMD"}, {"formula": "Ti5Pt3", "space_group": "P-4m2", "share_of_atoms": 0.222, "formation_energy_eV_per_atom": -0.866, "structure_is_by_analogy": true}, {"formula": "Ti3Pt", "space_group": "Pm-3n", "share_of_atoms": 0.111, "formation_energy_eV_per_atom": -0.694, "structure_is_from": "the Materials Project"}], "energy_above_that_mixture_meV_per_atom": 41}, "structure": {"cell": {"a": 7.035, "c": 3.419}, "sites": [["Ti", "3f", 0.4137, 0, 0], ["Ti", "3g", 0.7363, 0, 0.5], ["Pt", "1a", 0, 0, 0], ["As", "2d", "1/3", "2/3", 0.5]], "relaxed_in": "r²SCAN", "before_relaxation": {"source": "a calculated one from the Alexandria database", "space_group": "P-62m", "cell": {"a": 7.078, "c": 3.414}, "sites": [["Ti", "3f", 0.4124, 0, 0], ["Ti", "3g", 0.7352, 0, 0.5], ["Pt", "1a", 0, 0, 0], ["As", "2d", "1/3", "2/3", 0.5]]}}, "notes_on_the_results": {"notes": ["Through its 4 As, Ti1 shares edges with 8 Ti, and corners with 16 Ti (Ti–As–Ti 70 to 141°). Through its 2 As, Ti2 shares edges with 2 Ti, and corners with 12 Ti (Ti–As–Ti 70 to 141°). That count leaves out Pt.", "No lower state came from starting with parallel or opposed spins. The first, coarse run had moments, which died in the relaxation."]}, "run_times": {"relaxation_and_ground_state": ["The learned potential PET-MAD, first guess at the structure, which DFT may not use (9 atoms): 15 s on 4 vCPUs (AMD EPYC).", "r²SCAN single point, 10 runs (9 atoms): from 10 s (250 k-points, light settings) to 33 s (250 k-points, spin-polarised, light settings) on 4 vCPUs (AMD EPYC), summing to 3.5 min.", "r²SCAN single point, 2 runs (18 atoms, spin-polarised, light settings): 17 s (5×5×5 k-mesh) and 28 s (180 k-points) on 16 vCPUs (AMD EPYC).", "r²SCAN relaxation, 2 runs (9 atoms, 297 k-points, spin-polarised, 6 steps): 15 to 18 s each on 16 vCPUs (AMD EPYC).", "r²SCAN single point with band energies (9 atoms, 432 k-points, bands at 158 k-points): 15 s on 16 vCPUs (AMD EPYC).", "r²SCAN single point with density of states (9 atoms, 144 k-points, 1,152-point k-mesh for the density of states): 18 s on 4 vCPUs (AMD EPYC).", "r²SCAN+SOC single point with density of states (9 atoms, 144 k-points, 1,152-point k-mesh for the density of states): 25 s on 16 vCPUs (AMD EPYC).", "Together these used 47 vCPU-minutes."]}}